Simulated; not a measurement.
{"title": "Diffusion of Zr through ScAl, by Sc vacancies", "series": ["Guests in ScAl, on the Sc site", "Zr in intermetallic compounds, on a host atom's site"], "method": "Plane-wave PAW DFT in our DFT code, in a neutral periodic cell of the ideal crystal, of fixed size, at 0 K, with no zero-point energy or spin–orbit coupling. The learned potential PET-OMat-S 1.0 proposed starting structures, and gives none of the values. r²SCAN relaxed them with quicker settings: a 2×2×2 k-mesh, a smearing of 0.2 eV, coarser grids, larger cores for a host's late metals, and plane waves that fade out around 390 eV. r²SCAN's energies are single points at those structures, on a 5×5×5 mesh (interpolated from a coarser one) with that cutoff at 390 eV and a search for lower electronic and magnetic states, and are extrapolated from a smearing of 0.1 eV to none. PBEsol, RPBE and optB86b-vdW gave single points on the coarse mesh, with spin only where r²SCAN has moments and with those structures stretched to each one's own lattice, and take r²SCAN's correction for the mesh.", "search": "The potential found 10 forms and tried 55 paths between them. r²SCAN then made 17 relaxations, screened the saddles that could matter by single points, and made 8 climbing-image elastic bands, from bent starts. No saddle's vibrations were calculated. The search allows one vacancy, within 6.1 Å of the guest, and at most one host atom on a wrong site, so it leaves out clusters of vacancies. This is diffusion through the perfect lattice, while in a real film grain boundaries are often much faster.", "definitions": "The migration barrier is the highest saddle of the lowest path found on which the guest can travel without end, over the defect's lowest form. The pair has to travel as a whole, so the vacancy must also get round the guest, or leave it and come back. A binding energy is positive where the two attract. The activation energies are the highest saddle over the lone guest on its site, with and without the cost of making the vacancy, and hold at low temperature while few guests are paired. But where a vacancy costs less than the binding energy, most guests on these sites are paired in equilibrium, so the one with equilibrium vacancies counts from the pair, and equals the migration barrier. Clusters aren't allowed for. A guest that prefers another sort of site has to pay that difference too. A removed host atom goes to a reservoir at either of two limits. Each is where the host meets that pure element (hexagonal close-packed Sc; face-centred cubic Al) or, if that comes first, where the other element's vacancies cost nothing. Each method has its own limits, which are named as in r²SCAN. These are outer bounds, which ignore antisites, the host's other compounds and any that the guest would form. A relaxation volume is by how much the defect would swell a free crystal, and directions are on the conventional cell's three axes.", "known_errors": "Against measurements, the main method's activation energies with equilibrium vacancies, taken at a pure element's chemical potential or midway between the two and not at these records' narrower limits, were 51% off on average (2.25 eV, and at worst 101% too high, for Mo in MoSi₂) for 10 cases in TiC, ZrC, NbC, NiAl, MoSi₂, TiSi₂, CoSi₂ and TiN, and 9 were too high. That misses our mark for the values. The other functionals erred alike. The cell's size and the search's limits explain a part. The rest, which wasn't tested, is probably that real samples are off stoichiometry, and diffuse by clusters of defects or along boundaries. So diffusion in a real film may be many decades faster. The barrier wasn't checked apart from the other terms. In tests, a final mesh 1.6 times as dense moved 9 barriers by 0.01 eV on average (0.4% of their size, and 0.03 eV at most), and 21 vacancies' formation energies by 0.03 eV on average (1.4% of their size, and 0.13 eV at most). Cells of twice the size moved 14 barriers by 0.09 eV on average (3.0% of their size, and 0.39 eV at most), and 12 vacancies' formation energies by 0.07 eV on average (2.3% of their size, and 0.29 eV at most). VASP in our DFT code's place moved 7 barriers by 0.01 eV on average (0.3% of their size, and 0.02 eV at most), and 4 vacancies' formation energies by 0.01 eV on average (0.3% of their size, and 0.02 eV at most). The search can miss a lower path or form. Of 53 routes that a test searched again, twice as hard and with other potentials, 4 ended with a saddle or a resting form over 0.1 eV lower, and 2 with one that much higher, by up to 23% of the barrier. Binding energies are less sure in proportion. The denser mesh moved 7 of them by 0.03 eV on average (9% of their size, and 0.06 eV at most), and the larger cells moved 10 by 0.04 eV (10%, and 0.14 eV at most).", "doubts": ["Some of these results are doubtful; see the notes after them."], "host": {"name": "ScAl", "structure": "CsCl type", "space_group": "Pm-3m (221)", "r²SCAN lattice constants, Å": [3.371, 3.371, 3.371], "r²SCAN bulk modulus, GPa": 81, "supercell": "108 sites, at least 14.3 Å from their images", "formation energy, eV per atom": {"r²SCAN": -0.49, "PBEsol": -0.47, "RPBE": -0.43, "optB86b-vdW": -0.48}, "r²SCAN mean Bader charges, e": {"Sc": 1.28, "Al": -1.28}, "r²SCAN chemical potentials, in eV from the pure elements'": {"Sc-rich": {"Sc": 0.0, "Al": -0.98}, "Al-rich": {"Sc": -0.98, "Al": 0.0}}}, "values": {"migration barrier, eV": {"r²SCAN": 1.58, "PBEsol": 1.72, "RPBE": 1.37, "optB86b-vdW": 1.58}, "vacancy's formation energy, eV": {"against pure Sc": {"r²SCAN": 1.25, "PBEsol": 1.28, "RPBE": 1.04, "optB86b-vdW": 1.15}, "Sc-rich": {"r²SCAN": 1.25, "PBEsol": 1.28, "RPBE": 1.04, "optB86b-vdW": 1.15}, "Al-rich": {"r²SCAN": 0.26, "PBEsol": 0.35, "RPBE": 0.17, "optB86b-vdW": 0.2}}, "activation energy with equilibrium vacancies, eV": {"Sc-rich": {"r²SCAN": 2.74, "PBEsol": 2.92, "RPBE": 2.34, "optB86b-vdW": 2.64}, "Al-rich": {"r²SCAN": 1.76, "PBEsol": 1.99, "RPBE": 1.48, "optB86b-vdW": 1.69}}, "binding energy of the lowest pair, eV": {"r²SCAN": 0.09, "PBEsol": 0.08, "RPBE": 0.07, "optB86b-vdW": 0.08}, "activation energy at a fixed concentration of vacancies, eV": {"r²SCAN": 1.5, "PBEsol": 1.64, "RPBE": 1.3, "optB86b-vdW": 1.49}, "r²SCAN binding energy of a pair 5.84 Å apart, eV": 0.03, "the path's highest hop that moves the guest": {"in which": "the guest moves 3.64 Å", "its top over the lowest pair, eV": {"r²SCAN": 1.58, "PBEsol": 1.72, "RPBE": 1.37, "optB86b-vdW": 1.58}}, "directions": "That barrier is for travel in all three dimensions.", "agreement": "r²SCAN, PBEsol, RPBE and optB86b-vdW put the migration barrier from 1.37 to 1.72 eV, a spread of 22% of r²SCAN's value."}, "rates": {"about": "Each is log₁₀ of a rate in s⁻¹, as ν exp(−E/kT) with that functional's energy. ν is 2.4 THz, the frequency in a sine-shaped well of the limiting hop's r²SCAN height, length and mass. That leaves out the entropy and the number of equivalent hops, which can add two or more decades, and an error of 0.1 eV is 0.75 decades at 400 °C.", "one pair's passages over the highest saddle": {"100 °C": {"r²SCAN": -9.0, "PBEsol": -10.9, "RPBE": -6.2, "optB86b-vdW": -8.9}, "400 °C": {"r²SCAN": 0.5, "PBEsol": -0.5, "RPBE": 2.1, "optB86b-vdW": 0.6}, "800 °C": {"r²SCAN": 4.9, "PBEsol": 4.3, "RPBE": 5.9, "optB86b-vdW": 5.0}}}, "the lowest form, in r²SCAN": {"form": "The guest is on a site of Sc, 0.09 Å from its centre. Empty site: Sc (4.7 Å from the guest).", "guest's nearest atoms' distances, Å": {"Al": [2.95, 2.95, 2.95, 2.95, 2.99, 2.99, 2.99, 2.99], "Sc": [3.31, 3.31, 3.31, 3.31, 3.42, 3.43]}, "guest's Bader charge, e": 0.76, "guest's Bader volume, Å³": 19.1, "guest's moment, μB": 0.0, "relaxation volume, Å³": -11.4, "atoms around the guest (x y z from it, Å)": "Al 1.61 1.69 -1.80; Al 1.61 -1.69 -1.80; Al -1.80 -1.70 1.61; Al -1.80 1.70 1.61; Al 1.84 -1.48 1.83; Al 1.84 1.48 1.83; Al -1.76 1.66 -1.76; Al -1.76 -1.66 -1.76; Sc -0.19 0.00 3.30; Sc -0.01 3.31 -0.02; Sc -0.01 -3.31 -0.02; Sc 3.31 0.00 -0.19; Sc -3.42 0.00 -0.08; Sc -0.08 0.00 -3.43"}, "the highest saddle, in r²SCAN": {"on a hop in which": "the guest moves 3.64 Å", "guest's nearest atoms' distances, Å": {"Al": [2.72, 2.72, 2.72, 2.72, 3.51, 3.51, 3.51, 3.51, 3.51, 3.51, 3.51, 3.51]}, "guest's Bader charge, e": 0.8, "guest's Bader volume, Å³": 19.7, "guest's moment, μB": 0.0, "relaxation volume, Å³": -1.2, "atoms around the guest (x y z from it, Å)": "Al 1.92 -1.92 0.00; Al -1.92 -1.92 0.00; Al -1.92 1.92 0.00; Al 1.92 1.92 0.00; Al 1.39 -1.38 2.91; Al 1.39 -1.38 -2.91; Al -1.39 -1.39 2.91; Al 1.39 1.39 2.91"}, "path": {"about": "Energies here are r²SCAN's with the quicker settings, over form A, which is the lowest with the final ones. These hops can be repeated without end, and each round advances the guest by 2.38 Å along [1 0 -1] on average.", "forms": {"A": {"energy, eV": 0.0, "form": "The guest is on a site of Sc, 0.09 Å from its centre. Empty site: Sc (4.7 Å from the guest)."}, "B": {"energy, eV": 0.07, "form": "The guest is on a site of Sc, 0.13 Å from its centre. Empty site: Sc (3.5 Å from the guest)."}}, "hops": [{"from": "A", "to": "B", "in which": "an atom of Sc moves 3.63 Å", "top, eV": 1.45}, {"from": "B", "to": "B", "in which": "the guest moves 3.64 Å", "top, eV": 1.49}, {"from": "B", "to": "A", "in which": "an atom of Sc moves 3.63 Å", "top, eV": 1.45}]}, "notes_on_the_results": {"doubts": ["With the highest saddle the whole cell distorts (its far half by 0.19 Å), so that energy may depend much on the cell's size."]}, "run_times": ["r²SCAN relaxation of the perfect supercell, in our DFT code (108 atoms): 83 s on 16 vCPUs (AMD EPYC).", "r²SCAN single points at the full cutoff, on the fine mesh with a search for lower electronic states, and on the coarse mesh, in our DFT code, 7 runs (107 to 108 atoms): 26 to 37 s each on one H100.", "single points in PBEsol, RPBE, optB86b-vdW, in our DFT code, 4 runs (107 to 108 atoms): 10 to 35 s each on one H100.", "relaxations of a reference crystal or molecule in each functional, in our DFT code, 8 runs (1 to 2 atoms): 5 to 22 s each on 8 vCPUs (AMD EPYC, Intel Xeon).", "a search for forms and paths with the learned potential PET-OMat-S 1.0, which only proposes structures (107 atoms): 561 s on 8 vCPUs (AMD EPYC).", "a stretch of the search for the lowest path, which is many r²SCAN relaxations and elastic bands, in our DFT code (107 atoms): 233 s on one H100.", "a search for single sites' forms with the learned potential PET-OMat-S 1.0, which only proposes structures, 2 runs (107 to 108 atoms): 59 to 115 s each on 4 vCPUs (AMD EPYC, Intel Xeon).", "r²SCAN relaxations of one site, in our DFT code, 2 runs (107 to 108 atoms): 77 to 159 s each on 8 vCPUs (AMD EPYC, AMD EPYC 9755)."]}